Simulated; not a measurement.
{"molecule": "C2H6", "what": "How ethane ionises, takes up an electron and breaks into ions, in the gas", "formula": "C2H6", "smiles": "CC", "about": "Each species is calculated as one molecule in vacuum, in its lowest form found. Molecules are chosen to fill series, and some have never been made.", "series": ["The ions of fluoroethanes, in the gas", "The ions of chloroethanes, in the gas", "The ions of alkanes, in the gas", "Ions by the loss of CH3 from fluoroethanes, in the gas", "Ions by the loss of CH3 from chloroethanes, in the gas", "Ions by the loss of CH3 from alkanes, in the gas", "Ions by the loss of H from fluoroethanes, in the gas", "Ions by the loss of H from chloroethanes, in the gas", "Ions by the loss of H from alkanes, in the gas"], "method": {"program": "PySCF 2.15.1, with density fitting. Our own code converges most of its orbitals, by direct minimisation, moves the atoms, and does some of its sums in a faster order.", "structures": "Relaxed in ωB97X-D3(BJ) and def2-TZVP (def2-SVP on C and H past 12 atoms), with core potentials beyond Kr, and with diffuse s and p functions for an anion. Differences of its forces gave the harmonic vibrations. Hirshfeld's charges and spins rest on spherical, spin-restricted Hartree–Fock atoms in their ground configurations, with fractional fillings.", "search": "A neutral's shapes, conformers and spins were searched with the learned potential OrbMol-v2, and then with DFT. Each ion was relaxed in its likely spins, first in def2-SVP, from the neutral's structure, from forms that the potential proposed and, with up to 8 atoms, from stretched and bent ones. It's the lowest form that any start reached, even if its bonds changed. Other isomers weren't searched for, and may lie lower.", "energies": "Differences of single points on those structures, with all electrons and scalar relativity (X2C), in x2c-TZVPPall with diffuse s, p and d functions (on H, x2c-TZVPall with a diffuse s). Each electronic state is the lowest found in ωB97X-D3(BJ), and the other methods start from it. Open shells are unrestricted, and so is a singlet where that was found to lower it. The main method is ωB97M-V, whose VV10 term is added after convergence, and B2GP-PLYP is a double hybrid. Each species has the spin that is lowest in ωB97M-V, unless all three other functionals put another lower. PBE0, and r²SCAN more so, tend to spread a hole or an extra electron too widely, which makes such ions too stable. An anion counts only if it holds its electron, in ωB97M-V and at its own structure, since the energy of one that doesn't depends on the basis.", "CCSD(T)": "On BHandHLYP's determinant of the same state, in x2c-QZVPPall with diffuse s to f functions (on H, x2c-TZVPPall with diffuse s and p). The empty orbitals are cut to the natural ones with fillings over about 10⁻⁴, and MP2 adds the rest. The valence is correlated, with the outer core of groups 1 to 12 and the filled d shell of groups 13 and 14. It isn't extrapolated to a complete basis.", "shared_terms": "Every method's value includes the same spin–orbit shift, from two-component X2C with Boettger's screening, in a split-valence basis, with 30% exact and 70% non-collinear Slater exchange, whose spin part is scaled where a transition metal's spin would otherwise change. In tests that scaling itself lowered a state by up to 0.14 eV (2% of an ionisation energy), and which states had it isn't recorded. The shift can also miss much of a degenerate level's lowering, which matters most in small radicals of heavy metals. Adiabatic values and thresholds are for 0 K, with the same unscaled zero-point energies. Vertical ones have none. An affinity is positive where the anion lies below the neutral.", "neutrals_whose_search_was_refined_in_PBE0-D3(BJ)_in_dft": ["C2H6", "CH3", "C2H5"]}, "checks_against_measurements": ["On 58 measured vertical ionisation energies of main-group molecules (all closed-shell, and mostly halides, hydrides and organics), ωB97M-V is off by a mean of 0.14 eV (1.3%), which passes the limit of 3% that was set beforehand, as do its trends. Its mean signed error is -0.7%, and its largest is 0.64 eV. Its differences between related molecules are 8% off, and 123 of the 123 that are clearly not zero have the right sign. The other methods' mean errors are PBE0-D3(BJ) 2.6% on 58, r²SCAN-D4 3.9% on 58, B2GP-PLYP-D3(BJ) 1.5% on 58, CCSD(T) 0.8% on 57.", "On 34 measured adiabatic ionisation energies of main-group molecules (mostly small hydrides, halides and alkyls, and none of Ga, In, Sn or Zn), ωB97M-V is off by a mean of 0.16 eV (1.6%), which passes the limit of 3% that was set beforehand, as do its trends. Its mean signed error is -1.5%, and its largest is 0.49 eV. Its differences between related molecules are 6% off, and 62 of the 63 that are clearly not zero have the right sign. The other methods' mean errors are PBE0-D3(BJ) 2.0% on 52, r²SCAN-D4 2.6% on 52, B2GP-PLYP-D3(BJ) 1.4% on 52, CCSD(T) 0.7% on 52. Cases that ωB97M-V was probably fitted to don't count for it.", "On 16 measured thresholds of dissociative ionisation (of halomethanes, three hydrides and three carbonyls), ωB97M-V is off by a mean of 0.25 eV (2.1%), which passes the limit of 3% that was set beforehand, as do its trends. Its mean signed error is -2.1%, and its largest is 0.86 eV. Its differences between related molecules are 8% off, and 20 of the 21 that are clearly not zero have the right sign. The other methods' mean errors are PBE0-D3(BJ) 0.8% on 16, r²SCAN-D4 2.1% on 16, B2GP-PLYP-D3(BJ) 4.0% on 16, CCSD(T) 1.0% on 14.", "Vertical affinities and the other thresholds have no check of their own."], "check_of_the_search": "120 of these molecules, of up to 25 atoms, were drawn at random and calculated again from other starts, with twice the search. Of 63 main-group ones, 59 kept their ionisation energies and adiabatic affinity within 0.05 eV (about 0.5% of an ionisation energy), and in 1 a value changed by over 0.2 eV or only one search found the ion. Of 57 with a transition metal, 54 kept their ionisation energies and adiabatic affinity within 0.05 eV (about 0.5% of an ionisation energy), and in none a value changed by over 0.2 eV or only one search found the ion.", "check_in_a_second_code": "Psi4 1.11 repeated ωB97M-V's single points for 56 small molecules drawn at random, from its own first guess and with no search for the electronic state. Of 99 adiabatic ionisation energies and affinities, 88 agree within 0.02 eV (about 0.2% of an ionisation energy, or 1% of an affinity), and 9 differ by over 0.1 eV. In 8 of those Psi4's total energies are the higher, as they would be if it stopped in a higher state. The median difference is 0.3 meV. ", "ionisation": {"vertical_ionisation_energy": {"eV": {"ωB97M-V": 12.37, "PBE0-D3(BJ)": 12.2, "r²SCAN-D4": 12.03, "B2GP-PLYP-D3(BJ)": 12.49, "CCSD(T)": 12.71}, "agreement": "They agree on its sign, and span 0.68 eV (5% of ωB97M-V's).", "of_which_eV": {"spin–orbit": 0.0}}, "adiabatic_ionisation_energy": {"eV": {"ωB97M-V": 11.3, "PBE0-D3(BJ)": 11.2, "r²SCAN-D4": 11.11, "B2GP-PLYP-D3(BJ)": 11.34, "CCSD(T)": 11.46}, "agreement": "They agree on its sign, and span 0.35 eV (3% of ωB97M-V's).", "of_which_eV": {"zero-point": -0.17, "spin–orbit": 0.0}}, "the_ion's_relaxation_from_the_neutral's_structure_in_ωB97M-V_eV": -0.9, "the_orbital_that_is_emptied_in_ωB97M-V": {"percent_on": {"C 2p": 52, "H 1s": 47}, "rms_radius_Å": 1.5, "without_that_electron_it_is_a": "doublet"}}, "attachment": {"notes": ["At the neutral's structure, C2H6⁻ isn't bound in these calculations, so no vertical affinity is given.", "No form of C2H6⁻ was found that holds its electron and lies less than 1 eV above C2H6, in ωB97X-D3(BJ) and without zero-point energy."]}, "breaking": {"a_threshold_is": "The least energy that an electron has to bring, for two parts at rest in their lowest forms. An ion can appear later than that, since no barrier or rate of breaking is calculated, and attachment happens only at the molecule's resonances, which aren't calculated either. A negative threshold means that the step gives out energy. To break a bond into neutrals or an ion pair, an electron usually has to excite the molecule first, which can take several eV more than the energy given. Only the breaks that are listed were calculated, and another, such as one within a ligand or the loss of H2 or HX, may need less.", "breaks": [{"parts": [{"species": "CH3", "name": "methyl radical", "spins": {"CH3": "doublet", "CH3⁺": "singlet", "CH3⁻": "singlet"}, "in_ωB97M-V_eV": {"adiabatic ionisation energy": 9.74, "adiabatic electron affinity": 0.05}}], "thresholds": [{"bond dissociation energy at 0 K": "C2H6 → CH3 + CH3", "eV": {"ωB97M-V": 3.84, "PBE0-D3(BJ)": 3.75, "r²SCAN-D4": 3.45, "B2GP-PLYP-D3(BJ)": 3.71, "CCSD(T)": 3.77}, "agreement": "They agree on its sign, and span 0.39 eV (10% of ωB97M-V's).", "of_which_eV": {"zero-point": -0.42, "spin–orbit": 0.0}}, {"dissociative ionisation": "e⁻ + C2H6 → CH3⁺ + CH3 + 2 e⁻", "eV": {"ωB97M-V": 13.57, "PBE0-D3(BJ)": 13.74, "r²SCAN-D4": 13.61, "B2GP-PLYP-D3(BJ)": 13.48, "CCSD(T)": 13.58}, "agreement": "They agree on its sign, and span 0.26 eV (2% of ωB97M-V's).", "of_which_eV": {"zero-point": -0.38, "spin–orbit": 0.0}, "dissociation_energy_of_C2H6⁺_into_these_in_ωB97M-V_eV": 2.27}, {"dissociative attachment": "e⁻ + C2H6 → CH3⁻ + CH3", "eV": {"ωB97M-V": 3.78, "PBE0-D3(BJ)": 3.82, "r²SCAN-D4": 3.58, "B2GP-PLYP-D3(BJ)": 3.75, "CCSD(T)": 3.72}, "agreement": "They agree on its sign, and span 0.24 eV (6% of ωB97M-V's).", "of_which_eV": {"zero-point": -0.45, "spin–orbit": 0.0}}, {"ion pair": "e⁻ + C2H6 → CH3⁺ + CH3⁻ + e⁻", "eV": {"ωB97M-V": 13.52, "PBE0-D3(BJ)": 13.81, "r²SCAN-D4": 13.74, "B2GP-PLYP-D3(BJ)": 13.53, "CCSD(T)": 13.53}, "agreement": "They agree on its sign, and span 0.29 eV (2% of ωB97M-V's).", "of_which_eV": {"zero-point": -0.41, "spin–orbit": 0.0}}]}, {"parts": [{"species": "C2H5", "name": "ethyl radical", "spins": {"C2H5": "doublet", "C2H5⁺": "singlet", "C2H5⁻": "singlet"}, "in_ωB97M-V_eV": {"adiabatic ionisation energy": 7.99, "adiabatic electron affinity": -0.24}}, {"species": "H", "name": "hydrogen atom", "spins": {"H": "doublet", "H⁺": "singlet", "H⁻": "singlet"}, "in_ωB97M-V_eV": {"adiabatic ionisation energy": 13.45, "adiabatic electron affinity": 0.76}}], "thresholds": [{"bond dissociation energy at 0 K": "C2H6 → C2H5 + H", "eV": {"ωB97M-V": 4.27, "PBE0-D3(BJ)": 4.12, "r²SCAN-D4": 4.04, "B2GP-PLYP-D3(BJ)": 4.19, "CCSD(T)": 4.28}, "agreement": "They agree on its sign, and span 0.24 eV (6% of ωB97M-V's).", "of_which_eV": {"zero-point": -0.42, "spin–orbit": 0.0}}, {"dissociative ionisation": "e⁻ + C2H6 → C2H5⁺ + H + 2 e⁻", "eV": {"ωB97M-V": 12.26, "PBE0-D3(BJ)": 12.29, "r²SCAN-D4": 12.33, "B2GP-PLYP-D3(BJ)": 12.28, "CCSD(T)": 12.37}, "agreement": "They agree on its sign, and span 0.11 eV (1% of ωB97M-V's).", "of_which_eV": {"zero-point": -0.38, "spin–orbit": 0.0}, "dissociation_energy_of_C2H6⁺_into_these_in_ωB97M-V_eV": 0.96}, {"dissociative ionisation": "e⁻ + C2H6 → C2H5 + H⁺ + 2 e⁻", "eV": {"ωB97M-V": 17.72, "PBE0-D3(BJ)": 17.76, "r²SCAN-D4": 17.65, "B2GP-PLYP-D3(BJ)": 17.76, "CCSD(T)": 17.88}, "agreement": "They agree on its sign, and span 0.23 eV (1% of ωB97M-V's).", "of_which_eV": {"zero-point": -0.42, "spin–orbit": 0.0}, "dissociation_energy_of_C2H6⁺_into_these_in_ωB97M-V_eV": 6.42}, {"dissociative attachment": "e⁻ + C2H6 → C2H5⁻ + H", "eV": {"ωB97M-V": 4.51, "PBE0-D3(BJ)": 4.51, "r²SCAN-D4": 4.48, "B2GP-PLYP-D3(BJ)": 4.53, "CCSD(T)": 4.5}, "agreement": "They agree on its sign, and span 0.05 eV (1% of ωB97M-V's).", "of_which_eV": {"zero-point": -0.46, "spin–orbit": 0.0}}, {"dissociative attachment": "e⁻ + C2H6 → C2H5 + H⁻", "eV": {"ωB97M-V": 3.5, "PBE0-D3(BJ)": 3.54, "r²SCAN-D4": 3.37, "B2GP-PLYP-D3(BJ)": 3.68, "CCSD(T)": 3.56}, "agreement": "They agree on its sign, and span 0.31 eV (9% of ωB97M-V's).", "of_which_eV": {"zero-point": -0.42, "spin–orbit": 0.0}}, {"ion pair": "e⁻ + C2H6 → C2H5⁺ + H⁻ + e⁻", "eV": {"ωB97M-V": 11.5, "PBE0-D3(BJ)": 11.7, "r²SCAN-D4": 11.65, "B2GP-PLYP-D3(BJ)": 11.77, "CCSD(T)": 11.64}, "agreement": "They agree on its sign, and span 0.27 eV (2% of ωB97M-V's).", "of_which_eV": {"zero-point": -0.38, "spin–orbit": 0.0}}]}], "notes": ["In ωB97M-V the lowest dissociative ionisation here is e⁻ + C2H6 → C2H5⁺ + H + 2 e⁻, at 12.26 eV. It's the lowest in the other methods too.", "In ωB97M-V the lowest dissociative attachment here is e⁻ + C2H6 → C2H5 + H⁻, at 3.50 eV. It's the lowest in the other methods too."]}, "structures": [{"species": "C2H6", "spin": "singlet", "in_ωB97X-D3(BJ)": {"parts": [{"part": "CH3", "count": 1, "distances_Å": {"C–H": [1.093, 1.093, 1.093]}, "Hirshfeld_charge_e": 0.0}, {"part": "CH3", "count": 1, "distances_Å": {"C–C": 1.527, "C–H": [1.093, 1.093, 1.093]}, "Hirshfeld_charge_e": 0.0}], "zero_point_energy_eV": 2.043, "harmonic_wavenumbers_cm⁻¹": "306 829 829 1023 1227 1227 1413 1437 1509 1509 1511 1511 3058 3060 3115 3115 3138 3139", "atoms_Å": "C 0.000 0.000 0.000; C 1.508 0.159 0.177; H -0.479 -0.305 0.934; H -0.463 0.938 -0.319; H -0.233 -0.757 -0.754; H 1.741 0.916 0.931; H 1.987 0.464 -0.757; H 1.971 -0.779 0.496"}}, {"species": "C2H6⁺", "spin": "doublet", "⟨S²⟩_in_ωB97M-V": 0.75, "starts_relaxed": {"by the learned potential": 20, "by DFT": 8}, "in_ωB97X-D3(BJ)": {"parts": [{"part": "CH3", "count": 1, "distances_Å": {"C–H": [1.086, 1.086, 1.136]}, "Hirshfeld_charge_e": 0.5, "Hirshfeld_spin": 0.5}, {"part": "CH3", "count": 1, "distances_Å": {"C–C": 1.596, "C–H": [1.086, 1.086, 1.137]}, "Hirshfeld_charge_e": 0.5, "Hirshfeld_spin": 0.5}], "zero_point_energy_eV": 1.869, "harmonic_wavenumbers_cm⁻¹": "244 494 602 836 837 1065 1172 1174 1229 1240 1469 1493 2691 2732 3169 3171 3258 3267", "atoms_Å": "C 0.000 0.000 0.000; C 1.291 -0.909 0.232; H -0.809 -0.164 0.705; H 0.207 1.036 -0.252; H -0.115 -0.644 -0.929; H 1.399 -0.272 1.167; H 2.105 -0.738 -0.466; H 1.083 -1.947 0.474"}}], "run_times": ["ωB97X-D3(BJ) relaxations of a neutral species, with its vibrations, and its single points in four functionals and with spin–orbit coupling, and its ions at that structure, its Hartree–Fock orbitals and its dipole in small fields, in PySCF, 4 runs (1 to 8 atoms): 6 to 108 s each on 4 vCPUs (AMD EPYC).", "CCSD(T) in a quadruple-zeta basis, in PySCF, 11 runs (1 to 8 atoms): 4 to 39 s each on 4 vCPUs (AMD EPYC).", "search over the ions' shapes, conformers and spins, with the learned potential OrbMol-v2, 3 runs (4 to 8 atoms): 21 to 40 s each on 4 vCPUs (AMD EPYC).", "ωB97X-D3(BJ) relaxations of a cation, with its vibrations, and its single points in four functionals and with spin–orbit coupling, in PySCF, 4 runs (1 to 8 atoms): 4 to 122 s each on 4 vCPUs (AMD EPYC).", "ωB97X-D3(BJ) relaxations of an anion, in PySCF (8 atoms): 25 s on 4 vCPUs (AMD EPYC).", "ωB97X-D3(BJ) relaxations of an anion, with its vibrations, and its single points in four functionals and with spin–orbit coupling, in PySCF, 3 runs (1 to 7 atoms): 4 to 101 s each on 4 vCPUs (AMD EPYC, Intel Xeon)."]}